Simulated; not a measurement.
{"formula": "C6H5BrN2O", "space_group": "P2_1/c", "property": "relaxed structure and formation energy", "method": {"name": "r²SCAN+rVV10", "program": "dft", "known_error": "On molecular and organic crystals with hydrogen in our tests, none with a Hubbard U, it put 14 formation energies 0.1 eV per atom below their measured enthalpies, and made volumes 5% too small, on average. Its competing phases and elements may have used any of our builds. Put on one zero, their energies agreed within 0.13 meV per atom in nine of ten, but about one magnetic run in fifty ended in another state."}, "notes": ["The hull is built from a list of measured and predicted phases of these elements, in the same method. Most of those were relaxed by a learned potential and then loosely by DFT, which in a few left the potential's cell as it was.", "The formation energy leaves out zero-point energy, which matters with so much hydrogen, and in our tests those of compounds rich in N–H bonds lay 0.06 to 0.19 eV per atom below their measured enthalpies.", "The cohesive energy is relative to free atoms, and not to free molecules.", "An organic compound can lie far above the hull and still keep, since its bonds change only over high barriers.", "The groups are judged by their atoms' distances, and leave out bonds to metals.", "A label such as C1 counts that element's sites, in the structure's order.", "The formation energy is relative to graphite, H₂ molecules, O₂ molecules, N₂ molecules and solid Br₂.", "Our list of phases has no other structure of this formula, so none was compared.", "In a crystal of molecules, the gap in r²SCAN+rVV10 was typically 35 to 45% narrower than by G₀W₀ in our tests."], "values": {"formation_energy_eV_per_atom": -0.167, "energy_above_hull_meV_per_atom": 263, "cohesive_energy_eV_per_atom": 4.96, "band_gap_eV": 3.48, "gap_is_direct": true, "least_direct_gap_eV": 3.48, "density_g_per_cm3": 2.0, "volume_Å3_per_atom": 11.13, "magnetic_order": "none", "covalent_groups_of_non_metals_per_formula_unit": {"C6H5BrN2O": 1}, "dimensions_of_bonding": 0, "is_polar": false, "nearest_neighbours_Å": {"H–N": 1.02, "C–H": 1.08, "C–O": 1.24, "C–N": 1.31, "C–Br": 1.92}, "neighbours": {"C1": "1 O at 1.24 Å, 1 N at 1.33 Å (O–C–N 124°) and 1 C at 1.49 Å", "C2": "1 N at 1.34 Å and 2 C at 1.39 and 1.49 Å", "C3, C4 and C6": "1 H at 1.08 Å and 2 C at 1.39 Å (C–C–C 117 to 119°)", "C5": "1 N at 1.31 Å, 1 C at 1.39 Å (N–C–C 125°) and 1 Br at 1.92 Å", "H1 and H2": "1 N at 1.02 Å, facing 1 O at 1.82 to 1.96 Å (N–H···O 158 to 178°)", "H3, H4 and H5": "1 C at 1.08 Å", "O": "1 C at 1.24 Å", "N1": "2 H at 1.02 Å (120° apart) and 1 C at 1.33 Å", "N2": "2 C at 1.31 and 1.34 Å (117° apart)", "Br": "1 C at 1.92 Å"}, "lowest_mixture_of_other_formulas": [{"formula": "NH4Br", "space_group": "P-43m", "share_of_atoms": 0.4, "formation_energy_eV_per_atom": -0.6, "structure_is_from": "the Materials Project"}, {"formula": "C", "share_of_atoms": 0.333}, {"formula": "C3H3O3N3", "space_group": "C2/c", "share_of_atoms": 0.267, "formation_energy_eV_per_atom": -0.711, "structure_is_from": "the Materials Project"}], "energy_above_that_mixture_meV_per_atom": 263}, "measured": ["Measured at an unlisted temperature: a = 13.034 Å, b = 6.405 Å, c = 8.554 Å and β = 94.85° (Xue and Ju, Acta Crystallographica E, 2009; COD 2224245). The relaxed volume is 6.2% smaller. In the measured cell, the relaxed fractional coordinates put every atom but H within 0.16 Å of its measured place, and every H within 0.31 Å. A measured place of H is often rough, above all where it was found with X-rays, which hardly see H and put it too near the atom that it is bonded to. One C atom's nearest C in the measured crystal lies at 1.36 Å, and in the relaxed one those two lie 1.39 Å apart. Either the calculation or the measurement may be at fault, since published coordinates are often much less sure than the cell.", "Measured: volume 11.86 Å³/atom (293 K, diffraction)."], "structure": {"cell": {"a": 12.791, "b": 6.322, "c": 8.341, "beta": 98.14}, "sites": [["C", "4e", 0.1052, 0.098, 0.1435], ["C", "4e", 0.1843, 0.5167, 0.5598], ["C", "4e", 0.1943, 0.7341, 0.5755], ["C", "4e", 0.2704, 0.6641, -0.0001], ["C", "4e", 0.3203, 0.0021, 0.9143], ["C", "4e", 0.3372, 0.7155, 0.4195], ["H", "4e", 0.0184, 0.135, 0.638], ["H", "4e", 0.092, 0.1638, 0.4756], ["H", "4e", 0.1427, 0.6806, 0.1451], ["H", "4e", 0.2782, 0.4933, 0.0042], ["H", "4e", 0.3993, 0.7128, 0.8625], ["O", "4e", 0.0755, 0.019, 0.2657], ["N", "4e", 0.072, 0.216, 0.5824], ["N", "4e", 0.2455, 0.101, 0.9764], ["Br", "4e", 0.4139, 0.1776, 0.8123]], "relaxed_in": "r²SCAN+rVV10", "before_relaxation": {"source": "a measured one from the Crystallography Open Database", "space_group": "P2_1/c", "cell": {"a": 13.034, "b": 6.405, "c": 8.554, "beta": 94.85}, "sites": [["C", "4e", 0.1063, 0.1033, 0.1493], ["C", "4e", 0.1875, 0.5119, 0.569], ["C", "4e", 0.199, 0.7223, 0.5837], ["C", "4e", 0.2743, 0.684, 0.0077], ["C", "4e", 0.3216, 0.0086, 0.9207], ["C", "4e", 0.3389, 0.7007, 0.4279], ["H", "4e", 0.0265, 0.1509, 0.6317], ["H", "4e", 0.097, 0.174, 0.5045], ["H", "4e", 0.1566, 0.7001, 0.1439], ["H", "4e", 0.2813, 0.5395, 0.011], ["H", "4e", 0.3929, 0.7385, 0.8798], ["O", "4e", 0.0752, 0.0268, 0.2691], ["N", "4e", 0.0728, 0.2206, 0.5883], ["N", "4e", 0.2461, 0.1078, 0.9836], ["Br", "4e", 0.4112, 0.1824, 0.8136]]}}, "notes_on_the_results": {"notes": ["DFT reaches this structure both by itself and after a learned potential has taken the relaxation's first steps. No distortion of lower symmetry was looked for, except any that an order of spins or orbitals brings, so the crystal may be unstable against one.", "Its volume ends 6% smaller than in the measured structure from which it began. The calculation leaves out thermal and zero-point expansion.", "The strongest bonds, judged by their lengths, form separate C₆H₅ON₂Br groups, and the shortest contact between those is H–O at 1.82 Å. Between atoms other than H it is O–N at 2.84 Å.", "The relaxed crystal is itself among the listed phases, and the Materials Project or the COD lists a sample in its space group.", "No moments survive from a start with parallel spins.", "The band gap is direct, at Γ."]}, "run_times": {"relaxation_and_ground_state": ["The learned potential PET-MAD, first guess at the structure, which DFT may not use (60 atoms): 33 s on 4 vCPUs (AMD EPYC).", "r²SCAN+rVV10 single point, 2 runs (60 atoms, 18 k-points, spin-polarised): 12 to 17 s each on 16 vCPUs (AMD EPYC).", "r²SCAN+rVV10 relaxation, 4 runs (60 atoms): from 7 s (18 k-points, 2 steps) to 29 s (18 k-points, 14 steps) on 16 vCPUs (AMD EPYC), summing to 70 s.", "r²SCAN+rVV10 single point with band energies, 2 runs (60 atoms, 18 k-points): 12 s (bands at 15 k-points) and 16 s (bands at 42 k-points) on 16 vCPUs (AMD EPYC).", "Together these used 36 vCPU-minutes."]}}